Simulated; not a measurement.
{"title": "SiH₃CH₃(g) → SiH₃* + CH₃*, at neighbouring atoms of two dimers in one row (bare Si and bare Ge) on otherwise H-covered Si(001)-2×1", "sort": "dissociative adsorption", "process": "epitaxy on Si from the vapour, or its doping, pretreatment or contamination", "equation": "SiH₃CH₃(g) → SiH₃* + CH₃*", "surface": "H-covered Si(001)-2×1: rows of dimers, eight to a cell. Each dangling bond bears H, except at the reacting site. The site is neighbouring atoms of two dimers in one row (Si and Ge), which are bare. What it costs to uncover a site isn't counted. In the equation, * marks a group on the surface.", "molecules": ["methylsilane"], "series": [{"series": "dissociative adsorption, as the reaction changes (crystal: Si; face: (001)-2×1; cover of the other sites: H; at neighbouring atoms of two dimers in one row (bare Si and bare Ge))", "what_changes": "the reaction", "here": "SiH₃CH₃(g) → SiH₃* + CH₃*"}, {"series": "dissociative adsorption, as the site changes (reaction: SiH₃CH₃(g) → SiH₃* + CH₃*; crystal: Si; face: (001)-2×1; cover of the other sites: H; site's atoms: Si and Ge)", "what_changes": "the site", "here": "at neighbouring atoms of two dimers in one row (bare Si and bare Ge)"}, {"series": "dissociative adsorption, as the site's atoms change (reaction: SiH₃CH₃(g) → SiH₃* + CH₃*; crystal: Si; face: (001)-2×1; cover of the other sites: H; site: neighbouring atoms of two dimers in one row)", "what_changes": "the site's atoms", "here": "at neighbouring atoms of two dimers in one row (bare Si and bare Ge)"}], "method": {"slab": "The slab has 7 atomic layers, and was built at the bulk's r²SCAN+rVV10 lattice constants. Its lowest two layers are held, as is the underside's ending of H. The top's reconstruction and cover were chosen, and weren't tested against others. For this record DFT relaxed all but the 64 held atoms of the slab's 158 (GeSi₁₁₁H₄₆), in a periodic cell of 15.37 by 15.37 Å at 90° (2.36 nm²) that is 27.5 Å high.", "dft": "Plane-wave PAW DFT in our DFT code, with a cutoff of 510 eV (around which the plane waves fade out), the single k-point (0.25, 0.25), Gaussian smearing of 0.02 eV and a dipole correction. Each gas is one molecule in a box, at the same cutoff. Structures were converged on r²SCAN+rVV10's own forces, to 0.03 eV/Å unless a doubt says otherwise, by our optimiser, in which a learned potential only chooses the next point. Each energy is then a single point with a search for lower electronic states, magnetic ones included. The values in HSE06-D3(BJ), rev-vdW-DF2 and RPBE are such single points on r²SCAN+rVV10's structures, and not those methods' own minima or saddles. RPBE has no dispersion term, so can put a state that dispersion binds, as it does a large adsorbed molecule, far too high.", "search": "Paths were searched with the potential PET-MAD (PET-MAD-S 1.6, learned from r²SCAN without spin), with D3(BJ) added. From 2 choices of reacting atoms it relaxed 112 poses with the bonds half made, tried to climb from 16 of them to saddles, and drove the bonds from 10 other starts, and found 6 paths, repeats included. The choices were of these sorts: SiH₃ goes to the Si atom and CH₃ to the Ge atom; SiH₃ goes to the Ge atom and CH₃ to the Si atom. DFT puts this surface lowest with opposed spins on its two bare atoms, but the potential knows no spin and searched on the closed shell's structure, so a radical's route could have been missed. 4 of the lowest paths were then tried in DFT. The record gives one that runs downhill from the gas if there is one, and otherwise the lowest, preferring those without side reactions. Each saddle has a negative curvature in DFT, and was followed down on both sides. A lower path, or another reaction altogether, may exist. Any barrier between the gas and the path's start wasn't searched for in DFT.", "zero_point_terms": "They are harmonic, from the vibrations of 17 atoms at and around the reacting bonds, with all the others held. Each is for r²SCAN+rVV10's own states, and needn't suit a method whose value is between others."}, "known_errors": ["This sort of step missed our check against measurements. Against 3 measured activation energies of hydrides' and HCl's sticking on Si(001) and Ge(001), with zero-point terms added and the lowest of our mechanisms for each, r²SCAN+rVV10 was off by 0.33 eV on average (98% of their mean size), and too low in each. On the same structures the error was 0.26 eV (77%) in HSE06-D3(BJ), 0.21 eV (62%) in rev-vdW-DF2, 0.19 eV (57%) in RPBE. An apparent activation energy of sticking is only a rough measure of the saddle's energy from the gas.", "In 94 random steps of this kind, a second search with two to four times the tries found a path more than 0.1 eV lower, or one with no barrier, in 6, where barriers averaged 1.0 eV. Six slower ones hadn't ended, and neither search can find a mechanism that wasn't among its routes.", "On our structures, mostly of non-metals, VASP's single points repeated 133 of r²SCAN+rVV10's barriers to 0.008 eV on average (1% of their mean size), and 159 reaction energies to 0.012 eV (1%). A finer k-mesh moved such values by under 0.01 eV on average (under 1%), and by 0.17 eV at most.", "Energies are electronic ones, extrapolated to no smearing, with no zero-point, thermal or entropy terms and no spin–orbit coupling. They hold for this slab and coverage, and the slab's size wasn't varied for this case."], "reacting_bonds": {"site_and_mechanism": "SiH₃ goes to the Ge atom and CH₃ to the Si atom", "bonds_to_form": ["Si159–Ge15", "C160–Si11"], "bonds_to_break": ["Si159–C160"]}, "outcome": "One saddle was found on the path.", "values": [{"quantity": "barrier", "definition": "The energy of the saddle less that of the adsorbed complex. The path itself starts 0.34 eV above the latter, and no barrier between those two was calculated.", "eV": {"r²SCAN+rVV10": 1.11, "HSE06-D3(BJ)": 1.09, "rev-vdW-DF2": 1.17, "RPBE": 1.1}, "agreement": "The slab's 3 methods with dispersion span 0.08 eV, or 7% of r²SCAN+rVV10's value.", "zero_point_term_to_add_eV": {"r²SCAN+rVV10": -0.03}}, {"quantity": "saddle's energy from the gas", "definition": "The energy of the saddle less that of the reactants apart. It's negative where the saddle lies below the gas's level.", "eV": {"r²SCAN+rVV10": 0.61, "HSE06-D3(BJ)": 0.46, "rev-vdW-DF2": 0.5, "RPBE": 1.09}, "agreement": "The slab's 3 methods with dispersion agree on the sign, and span 0.15 eV, or 25% of r²SCAN+rVV10's value. RPBE, without dispersion, has the same sign as r²SCAN+rVV10.", "zero_point_term_to_add_eV": {"r²SCAN+rVV10": -0.01}}, {"quantity": "reverse barrier", "definition": "The energy of the saddle less that of the path's end.", "eV": {"r²SCAN+rVV10": 2.93, "HSE06-D3(BJ)": 2.95, "rev-vdW-DF2": 2.77, "RPBE": 2.82}, "agreement": "The slab's 3 methods with dispersion span 0.18 eV, or 6% of r²SCAN+rVV10's value.", "zero_point_term_to_add_eV": {"r²SCAN+rVV10": -0.04}}, {"quantity": "adsorption energy", "definition": "The energy of the adsorbed complex less that of the reactants apart. It's negative where the gas binds, before it reacts. Only places near the reacting sites were searched.", "eV": {"r²SCAN+rVV10": -0.5, "HSE06-D3(BJ)": -0.63, "rev-vdW-DF2": -0.67, "RPBE": -0.01}, "agreement": "The slab's 3 methods with dispersion agree on the sign, and span 0.17 eV, or 34% of r²SCAN+rVV10's value.", "zero_point_term_to_add_eV": {"r²SCAN+rVV10": 0.02}}, {"quantity": "reaction energy", "definition": "The energy of the path's end less that of the reactants apart. It's negative where the step releases energy. The product is the minimum in which this path ends, and may not be the lowest.", "eV": {"r²SCAN+rVV10": -2.32, "HSE06-D3(BJ)": -2.5, "rev-vdW-DF2": -2.27, "RPBE": -1.73}, "agreement": "The slab's 3 methods with dispersion agree on the sign, and span 0.23 eV, or 10% of r²SCAN+rVV10's value. RPBE, without dispersion, has the same sign as r²SCAN+rVV10.", "zero_point_term_to_add_eV": {"r²SCAN+rVV10": 0.03}}], "rate_constants": {"about": "log₁₀ of rates in s⁻¹ over one saddle at one site, by harmonic transition-state theory. Each takes its method's energies, and r²SCAN+rVV10's quantum vibrations of the atoms that the zero-point terms cover, with those under 50 cm⁻¹ raised to that. The spread is that of the methods with dispersion. It isn't the whole error, since tunnelling, other paths, anharmonic motion and the other atoms' entropy are left out. None is given where a barrier is too low for the theory, or from a molecule that the method binds by under 3kT. They haven't been checked against measurements, and aren't rates of growth or etching.", "tables": [{"of": "From the gas over the saddle. It's for a free site and an ideal gas at 1 Torr, and holds while adsorbed molecules mostly desorb again. None is given where they would mostly fill the site.", "rates": [{"celsius": 400, "log10_per_second": {"r²SCAN+rVV10": -3.3, "HSE06-D3(BJ)": -2.2, "rev-vdW-DF2": -2.5, "RPBE": -6.9}, "spread_in_decades": 1.1}, {"celsius": 600, "log10_per_second": {"r²SCAN+rVV10": -2.1, "HSE06-D3(BJ)": -1.2, "rev-vdW-DF2": -1.5, "RPBE": -4.9}, "spread_in_decades": 0.9}, {"celsius": 800, "log10_per_second": {"r²SCAN+rVV10": -1.3, "HSE06-D3(BJ)": -0.6, "rev-vdW-DF2": -0.8, "RPBE": -3.6}, "spread_in_decades": 0.7}, {"celsius": 1000, "log10_per_second": {"r²SCAN+rVV10": -0.8, "HSE06-D3(BJ)": -0.2, "rev-vdW-DF2": -0.3, "RPBE": -2.7}, "spread_in_decades": 0.6}]}, {"of": "From the adsorbed complex over the saddle. The molecule can desorb instead, so this doesn't rank gases by how readily they react.", "rates": [{"celsius": 400, "log10_per_second": {"r²SCAN+rVV10": 4.0, "HSE06-D3(BJ)": 4.2, "rev-vdW-DF2": 3.6, "RPBE": null}, "spread_in_decades": 0.6}, {"celsius": 600, "log10_per_second": {"r²SCAN+rVV10": 5.9, "HSE06-D3(BJ)": 6.0, "rev-vdW-DF2": 5.6, "RPBE": null}, "spread_in_decades": 0.4}, {"celsius": 800, "log10_per_second": {"r²SCAN+rVV10": 7.1, "HSE06-D3(BJ)": 7.2, "rev-vdW-DF2": 6.8, "RPBE": null}, "spread_in_decades": 0.4}, {"celsius": 1000, "log10_per_second": {"r²SCAN+rVV10": 7.9, "HSE06-D3(BJ)": 8.0, "rev-vdW-DF2": 7.6, "RPBE": null}, "spread_in_decades": 0.4}]}, {"of": "Backwards from the path's end over the saddle.", "rates": [{"celsius": 400, "log10_per_second": {"r²SCAN+rVV10": -9.6, "HSE06-D3(BJ)": -9.7, "rev-vdW-DF2": -8.4, "RPBE": -8.8}, "spread_in_decades": 1.3}, {"celsius": 600, "log10_per_second": {"r²SCAN+rVV10": -4.6, "HSE06-D3(BJ)": -4.7, "rev-vdW-DF2": -3.7, "RPBE": -4.0}, "spread_in_decades": 1.0}, {"celsius": 800, "log10_per_second": {"r²SCAN+rVV10": -1.5, "HSE06-D3(BJ)": -1.6, "rev-vdW-DF2": -0.7, "RPBE": -1.0}, "spread_in_decades": 0.9}, {"celsius": 1000, "log10_per_second": {"r²SCAN+rVV10": 0.7, "HSE06-D3(BJ)": 0.6, "rev-vdW-DF2": 1.3, "RPBE": 1.1}, "spread_in_decades": 0.7}]}]}, "states": {"about": "All of these are r²SCAN+rVV10's, unless a key names another method. An atom's number is its place in the cell, and a bonded neighbour is any atom within about 1.3 times the sum of the covalent radii, which at a saddle can be a mere contact. Energies count from the surface before the step, with any arriving gas far away. An imaginary wavenumber is from DFT's curvature along a direction that the optimiser's model gave, so its size is a lower limit. Stiff vibrations are the harmonic ones above 1300 cm⁻¹, of the atoms around the reacting bonds alone. Bader's charges are left out where their basins were doubtful, and on a slab with covalent bonds between like atoms, where their signs can mislead. Löwdin's are on another scale, and are too positive by the electrons that their orbitals miss, as their mean shows. Atoms' moments are Hirshfeld's. A slab's gap and edges are those of the whole thin slab at its k-points, surface states and underside included, so they aren't the material's own. Those points omit Γ, so they can overstate even the slab's gap, and serve only to compare states. Where a molecule has no bound empty level, its LUMO is a state of its box. The dipole is the whole cell's, and is positive where its positive end is on top.", "in_order": [{"state": "the surface before the step", "is": "a minimum", "stiff_vibrations_per_cm": [2157, 2160], "bonded_neighbours_Å": {"Si11": "Si27 2.33, Si23 2.33, Si12 2.40", "Ge15": "Si31 2.39, Si27 2.39, Si16 2.46"}, "loewdin_charges_e": {"Si11": 0.03, "Ge15": -0.05, "mean of all atoms": 0.04}, "moments_muB": {"cell": 0.0, "Si11": 0.56, "Ge15": -0.52}, "gap_eV": {"r²SCAN+rVV10": 1.06, "HSE06-D3(BJ)": 1.41}, "band_edges_from_the_vacuum_eV": {"r²SCAN+rVV10": {"highest_filled": -5.13, "lowest_empty": -4.07}, "HSE06-D3(BJ)": {"highest_filled": -5.3, "lowest_empty": -3.88}}, "dipole_e_Å": 0.19}, {"state": "the arriving gas", "is": "a molecule of SiCH₆", "lengths_Å": {"Si159–C160": 1.87}, "stiff_vibrations_per_cm": [1457, 1458, 2216, 2217, 2221, 3039, 3117, 3118], "bonded_neighbours_Å": {"Si159": "H166 1.48, H165 1.48, H164 1.48, C160 1.87", "C160": "H162 1.09, H163 1.09, H161 1.09, Si159 1.87"}, "loewdin_charges_e": {"Si159": 0.74, "C160": -0.77, "mean of all atoms": 0.04}, "homo_lumo_gap_eV": {"r²SCAN+rVV10": 8.06, "HSE06-D3(BJ)": 8.33}}, {"state": "the adsorbed complex", "is": "a minimum off the path, the lowest that was found with the gas whole, which may lie at another site", "energy_eV": -0.5, "lengths_Å": {"Si159–C160": 1.85, "H166–Si11": 1.76, "Si159–Si11": 3.06}, "bonded_neighbours_Å": {"Si11": "H166 1.76, Si27 2.32, Si23 2.34, Si12 2.40", "Si159": "H164 1.48, H165 1.48, H166 1.57, C160 1.85", "C160": "H163 1.09, H162 1.09, H161 1.09, Si159 1.85", "H166": "Si159 1.57, Si11 1.76"}, "loewdin_charges_e": {"Si11": 0.23, "Si159": 0.86, "C160": -0.75, "H166": -0.1, "mean of all atoms": 0.04}, "gap_eV": {"r²SCAN+rVV10": 1.31, "HSE06-D3(BJ)": 1.69}, "dipole_e_Å": 0.57, "other_bonds_since_the_reactants": "Si11–H166 formed"}, {"state": "the path's start", "is": "a minimum", "energy_eV": -0.15, "lengths_Å": {"Si159–Ge15": 4.87, "C160–Si11": 3.22, "Si159–C160": 1.88}}, {"state": "the saddle", "is": "a saddle", "energy_eV": 0.61, "lengths_Å": {"Si159–Ge15": 3.17, "C160–Si11": 1.98, "Si159–C160": 2.25}, "angles_deg": {"C160–Si159–Ge15": 81, "Si159–C160–Si11": 139}, "imaginary_wavenumber_per_cm": 334, "bonded_neighbours_Å": {"Si11": "C160 1.98, Si27 2.35, Si23 2.36, Si12 2.40", "Ge15": "Si27 2.44, Si31 2.45, Si16 2.49", "Si159": "H165 1.47, H164 1.47, H166 1.49, H163 1.86, C160 2.25", "C160": "H161 1.09, H162 1.09, H163 1.14, Si11 1.98, Si159 2.25"}, "loewdin_charges_e": {"Si11": 0.3, "Ge15": -0.33, "Si159": 0.77, "C160": -0.68, "mean of all atoms": 0.04}, "gap_eV": {"r²SCAN+rVV10": 1.71, "HSE06-D3(BJ)": 2.12}, "dipole_e_Å": 0.74, "other_bonds_since_the_reactants": "Si159–H163 formed"}, {"state": "the path's end", "is": "a minimum", "energy_eV": -2.32, "lengths_Å": {"Si159–Ge15": 2.37, "C160–Si11": 1.89, "Si159–C160": 4.22}, "bonded_neighbours_Å": {"Si11": "C160 1.89, Si23 2.35, Si27 2.36, Si12 2.41", "Ge15": "Si159 2.37, Si31 2.40, Si27 2.40, Si16 2.45", "Si159": "H166 1.48, H164 1.48, H165 1.49, Ge15 2.37", "C160": "H163 1.09, H161 1.09, H162 1.09, Si11 1.89"}, "loewdin_charges_e": {"Si11": 0.36, "Ge15": -0.11, "Si159": 0.44, "C160": -0.72, "mean of all atoms": 0.04}, "gap_eV": {"r²SCAN+rVV10": 1.98, "HSE06-D3(BJ)": 2.43}, "dipole_e_Å": 0.31}]}, "structures": {"about": "Positions in Å of the reacting groups and the atoms that hold them, with the vacuum along +z. The slab is periodic in its plane, so two bonded atoms may be printed a cell apart. The minima and saddles are r²SCAN+rVV10's.", "the path's start": "Si11 8.51 7.75 14.52; Si12 10.86 7.71 14.94; Ge15 8.28 11.56 15.39; Si16 10.77 11.55 15.03; Si23 7.76 5.72 13.71; Si27 7.75 9.79 13.80; Si31 7.81 13.39 13.81; Si159 5.92 8.82 18.65; C160 7.05 8.02 17.39; H161 7.71 7.29 17.85; H162 6.46 7.52 16.62; H163 7.66 8.81 16.93; H164 6.72 9.52 19.68; H165 5.03 9.81 17.97; H166 5.07 7.80 19.31", "the saddle": "Si11 8.42 7.76 14.84; Si12 10.82 7.71 14.95; Ge15 8.29 11.45 15.29; Si16 10.77 11.51 15.01; Si23 7.77 5.75 13.79; Si27 7.84 9.70 13.65; Si31 7.79 13.36 13.84; Si159 6.96 10.00 17.77; C160 7.66 8.19 16.62; H161 8.10 7.68 17.47; H162 6.58 8.04 16.50; H163 8.03 9.26 16.45; H164 8.01 10.78 18.44; H165 5.82 10.64 17.10; H166 6.43 9.03 18.77", "the path's end": "Si11 8.38 7.66 15.03; Si12 10.80 7.68 14.99; Ge15 8.39 11.53 15.04; Si16 10.84 11.53 14.99; Si23 7.80 5.77 13.76; Si27 7.79 9.58 13.78; Si31 7.80 13.47 13.75; Si159 7.60 11.79 17.27; C160 7.69 7.60 16.78; H161 7.96 6.66 17.26; H162 6.60 7.67 16.76; H163 8.07 8.42 17.38; H164 8.23 13.00 17.85; H165 6.12 11.97 17.27; H166 7.94 10.63 18.12"}, "run_times": ["relaxations with the learned potential PET-MAD and D3(BJ) (158 atoms): 27 s on 8 vCPUs (Intel Xeon).", "r²SCAN+rVV10 relaxation in our DFT code, with the learned potential PET-MAD choosing the steps, 9 runs (158 to 166 atoms): 55 to 726 s each on 16 vCPUs (AMD EPYC, Intel Xeon).", "r²SCAN+rVV10 single point in our DFT code, with a search for lower electronic states, 11 runs (158 to 166 atoms): 135 to 563 s each on 16 vCPUs (AMD EPYC, Intel Xeon).", "search for the step's paths with the learned potential PET-MAD and D3(BJ) (166 atoms): 6,138 s on 16 vCPUs (AMD EPYC).", "r²SCAN+rVV10 relaxation of a molecule in our DFT code, with the learned potential PET-MAD choosing the steps (8 atoms): 19 s on 8 vCPUs (AMD EPYC).", "r²SCAN+rVV10 single point of a molecule in our DFT code, with a search for lower electronic states (8 atoms): 18 s on 8 vCPUs (AMD EPYC).", "r²SCAN+rVV10 search for saddles and their ends in our DFT code, with the learned potential PET-MAD choosing the steps (166 atoms): 5,870 s on 16 vCPUs (Intel Xeon).", "rev-vdW-DF2 single point of a molecule in our DFT code, with a search for lower electronic states (8 atoms): 14 s on 8 vCPUs (AMD EPYC).", "RPBE single point of a molecule in our DFT code, with a search for lower electronic states (8 atoms): 9 s on 8 vCPUs (AMD EPYC).", "HSE06-D3(BJ) single point of a molecule in our DFT code, with a search for lower electronic states (8 atoms): 14 s on 8 vCPUs (AMD EPYC).", "rev-vdW-DF2 single point in our DFT code, with a search for lower electronic states (158 atoms): 228 s on 16 vCPUs (AMD EPYC).", "RPBE single point in our DFT code, with a search for lower electronic states (158 atoms): 155 s on 16 vCPUs (AMD EPYC).", "HSE06-D3(BJ) single point in our DFT code, with a search for lower electronic states (158 atoms): 840 s on 16 vCPUs (Intel Xeon).", "rev-vdW-DF2 single points on 3 structures in our DFT code, with a search for lower electronic states (166 atoms): 397 s on 16 vCPUs (Intel Xeon).", "RPBE single points on 3 structures in our DFT code, with a search for lower electronic states (166 atoms): 200 s on 16 vCPUs (AMD EPYC).", "HSE06-D3(BJ) single points on 3 structures in our DFT code, with a search for lower electronic states (166 atoms): 1,933 s on 16 vCPUs (AMD EPYC).", "r²SCAN+rVV10 force constants by finite differences in our DFT code, 4 runs (158 to 166 atoms): 1,414 to 2,890 s each on 16 vCPUs (AMD EPYC, Intel Xeon).", "r²SCAN+rVV10 force constants by finite differences in our DFT code (8 atoms): 98 s on 8 vCPUs (AMD EPYC)."]}